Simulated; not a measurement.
{"formula": "NaGdCl4", "space_group": "P-1", "property": "magnetic ground state among collinear orders", "method": {"name": "r²SCAN+rVV10", "program": "dft", "known_error": "On compounds whose moments are Gd's in our tests, it told rightly whether a magnet has a net moment or is an antiferromagnet in 74 of 88, and gave a net moment to 14 of the 68 antiferromagnets. Its competing phases and elements may have used one too. Put on one zero, their energies agreed within 0.13 meV per atom in nine of ten, but about one magnetic run in fifty ended in another state."}, "notes": ["The moments are spins alone, and a site's is that within a sphere whose radius is about 0.4 of its atom's shortest bond.", "The gap of a halide in r²SCAN+rVV10 is typically 25 to 35% too narrow, by our tests."], "caution": "Some of these results are doubtful; see the notes after them.", "structure": {"cell": {"a": 6.517, "b": 6.684, "c": 6.936, "alpha": 89.78, "beta": 88.49, "gamma": 80.25}, "sites": [["Na", "2i", 0.2234, 0.1899, 0.0434], ["Gd", "2i", 0.2114, 0.7014, 0.443], ["Cl", "2i", 0.0589, 0.497, 0.7504], ["Cl", "2i", 0.0861, -0.0042, 0.7177], ["Cl", "2i", 0.3987, 0.7833, 0.1233], ["Cl", "2i", 0.4221, 0.3032, 0.3836]], "relaxed_in": "r²SCAN+rVV10", "starting_structure": "a calculated one from the Materials Project"}, "values": {"magnetic_order": "antiferromagnetic", "kind_of_order_is_decided_in_this_method": false, "net_moment_μB_per_formula_unit": 0.0, "site_moments_μB": {"Gd": [6.94, -6.94]}, "list_of_orders": [{"order": "the ground state's order (spins opposed in all of the Gd–Gd pairs at 4.23 Å, all at 4.33 Å, none at 4.51 Å and all at 6.94 Å)", "energy_meV_per_magnetic_atom": -0.4}, {"order": "spins opposed in all of the Gd–Gd pairs at 4.23 Å, all at 4.33 Å, none at 4.51 Å and none at 6.94 Å", "energy_meV_per_magnetic_atom": -0.4}, {"order": "spins opposed in all of the Gd–Gd pairs at 4.23 Å, none at 4.33 Å, none at 4.51 Å and all at 6.94 Å", "energy_meV_per_magnetic_atom": -0.3}, {"order": "spins opposed in all of the Gd–Gd pairs at 4.23 Å, none at 4.33 Å, none at 4.51 Å and none at 6.94 Å", "energy_meV_per_magnetic_atom": -0.3}, {"order": "parallel spins", "energy_meV_per_magnetic_atom": 0}]}, "ground_state": {"method": "r²SCAN+rVV10", "program": "dft", "energy_above_hull_meV_per_atom": 8}, "notes_on_the_results": {"notes": ["By their coarse meshes of k-points, the list's energies can be several meV off.", "The lowest orders that were compared lie within 1 meV per magnetic atom of each other, so in this method the crystal would order only below about 10 K, if at all, unless other pairs of spins couple more strongly.", "The magnetic order is undecided, since the lowest states are too close to rank with confidence. One of them has a net moment of 7.0 μB per formula unit, and the values are for another. Spins are opposed in all of the Gd–Gd pairs at 4.23 Å and in all at 4.33 Å. The spins form (0 1 −1) layers 2.3 to 2.5 Å apart, two up and two down.", "This is the lowest state found from 16 collinear starts. The list's distances and energies, per Gd, are from rougher runs with fewer k-points, on the structure relaxed from parallel spins. With the full k-points, and relaxed only where that promised a gain, this state lies 0.4 meV per Gd below parallel spins. Relaxing this order promised next to no gain, so its structure is the one to which the parallel start relaxed. In the rougher runs, an opposed order at −0.2 meV per Gd has a gap in r²SCAN+rVV10 that is 0.07 eV wider than parallel spins'. The list leaves out further states, from −0.2 up."]}}